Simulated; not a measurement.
{"material": "amorphous Si₈₇Ca₁₃ oxynitride with 43% N", "nominal_atomic_percent": {"Ca": 5.12, "N": 26.06, "O": 34.55, "Si": 34.26}, "how_its_cells_were_made": "The learned potential PET-MAD-S 1.6 cooled 6 melts of about 100 atoms (starting temperature 3800 to 4100 K) at 84 to 89 K/ps, with its pressure corrected to DFT's, to 45% of their starting temperature, and then to 300 K in a few ps. VASP, in r²SCAN+rVV10 without spin, then relaxed each glass's atoms and volume at 0 K. Springs kept the hot anions from pairing. So fast a quench leaves more disorder than a real glass has, and the composition may really crystallise or unmix.", "cell": "Number 3 of 6. One cell's values scatter about the glass's.", "atoms_in_the_cell": {"Ca": 5, "N": 26, "O": 34, "Si": 34}, "structure": {"method": "A learned potential's quench, last relaxed in r²SCAN+rVV10 by our DFT code.", "cubic_cell_side_angstrom": 10.919, "positions_angstrom": {"Ca": [[0.05, 10.34, 5.69], [3.71, 0.73, 6.07], [10.4, 6.72, 3.58], [7.65, 6.39, 1.4], [9.11, 3.71, 10.83]], "N": [[2.32, 7.61, 7.15], [5.85, 7.31, 2.37], [6.04, 8.25, 9.56], [8.69, 9.27, 6.07], [8.71, 8.3, 3.37], [8.07, 3.33, 3.73], [4.45, 7.05, 4.77], [6.23, 9.11, 4.43], [7.11, 5.86, 8.48], [4.73, 6.13, 7.92], [6.98, 3.98, 1.01], [6.15, 4.82, 3.58], [10.74, 3.74, 6.36], [8.71, 5.52, 5.18], [2.45, 5.99, 9.43], [3.56, 8.77, 2.86], [3.41, 5.78, 2.95], [4.53, 9.38, 6.59], [10.84, 9.0, 1.85], [9.3, 1.66, 9.26], [8.76, 8.06, 8.84], [8.87, 0.07, 2.25], [10.64, 1.33, 4.29], [8.01, 9.19, 0.64], [5.9, 10.42, 2.07], [2.27, 5.23, 6.61]], "O": [[7.79, 10.24, 8.9], [8.91, 5.92, 10.43], [4.33, 0.64, 4.11], [10.67, 10.55, 10.48], [9.46, 5.22, 2.14], [7.34, 0.91, 0.07], [6.52, 7.27, 6.25], [10.16, 10.32, 7.91], [0.02, 3.97, 3.82], [6.43, 4.51, 6.15], [2.12, 2.13, 10.77], [5.87, 2.12, 2.56], [0.74, 0.81, 1.75], [6.52, 1.55, 8.56], [5.39, 5.64, 10.59], [5.1, 10.89, 9.99], [1.69, 4.99, 0.97], [2.02, 10.25, 6.66], [3.68, 1.52, 8.55], [9.81, 2.61, 1.9], [3.63, 0.98, 1.63], [2.19, 3.02, 2.43], [1.07, 0.97, 8.68], [3.34, 9.24, 8.93], [10.89, 6.51, 5.91], [1.88, 3.35, 8.37], [4.21, 4.02, 1.25], [4.31, 8.75, 0.36], [1.67, 7.34, 4.45], [2.13, 10.01, 0.61], [9.69, 5.54, 7.93], [2.09, 7.48, 0.94], [5.1, 2.86, 10.18], [1.82, 2.58, 5.68]], "Si": [[3.03, 9.14, 7.29], [6.72, 3.48, 2.61], [0.56, 10.17, 0.89], [5.74, 6.53, 9.27], [2.2, 1.99, 9.15], [2.08, 6.2, 10.92], [9.22, 9.25, 2.07], [4.67, 9.32, 9.82], [1.47, 3.76, 6.85], [5.14, 6.16, 3.37], [6.21, 5.86, 7.03], [7.81, 0.97, 9.4], [5.48, 4.1, 0.26], [2.87, 4.48, 2.02], [3.02, 6.19, 7.9], [8.68, 6.33, 8.91], [7.4, 10.74, 1.29], [3.0, 8.8, 1.25], [5.46, 8.88, 2.85], [3.14, 7.33, 3.72], [7.39, 4.59, 4.79], [1.57, 6.68, 6.0], [9.87, 5.25, 6.33], [5.31, 8.28, 5.65], [5.11, 1.48, 9.38], [7.86, 8.8, 4.7], [9.52, 3.87, 2.98], [0.28, 2.78, 4.95], [7.64, 8.83, 9.92], [10.11, 1.19, 2.69], [2.23, 1.73, 1.44], [8.85, 9.34, 7.71], [4.91, 0.82, 2.68], [10.5, 0.51, 9.11]]}}, "density": {"method": "The volume that VASP's r²SCAN+rVV10 gave after the learned potential's quench.", "known_error": "It was 4% from the measured density (root mean square) in 45 oxide glasses and dense films.", "g_per_cm3": 2.63}, "thermal_conductivity": {"method": "Calculated by the harmonic theory of Allen and Feldman, in r²SCAN+rVV10 without spin, by our plane-wave PAW DFT code. That relaxed the cell's atoms again at its volume, to 0.003 eV/Å, and found its force constants by perturbation theory, at 500 eV and Γ. They were interpolated to 4×4×4 wavevectors, with the long-ranged forces of the Born charges. A mode's diffusivity sums its couplings to the others by the heat flux, and we gave that sum's delta function a Gaussian's standard deviation of 1.6 meV, which is four spacings of the lower half of the modes. The modes have Bose–Einstein statistics, and the structure is frozen at every temperature. Anharmonicity, the long free paths of sound waves, any electrons' heat and a film's interfaces are left out.", "known_error": "It usually reads low, and it failed its check on films. For about 55 bulk oxide glasses at room temperature, it gave a median 0.8 of the measured value, and 0.65 to 1.1 for eight in ten. About a quarter of those were measured as diffusivities, which we multiplied by our own heat capacities. For 19 oxide and nitride films the median was 0.8 too, but that range was 0.5 to 1.6, and it predicted the changes between one laboratory's films no better than assuming none. In–Zn and In–Ga–Zn oxides read 0.45 to 0.75, and no oxide of Hf or Zr could be checked. Other temperatures are nearly unchecked, and the cold values can be much lower still, as Si₃N₄'s was at 100 K.", "at_300_k_w_per_m_k": 0.945, "along_x_y_and_z_at_300_k_w_per_m_k": [0.911, 0.901, 1.02], "by_temperature_w_per_m_k": {"100 K": 0.418, "150 K": 0.613, "200 K": 0.757, "250 K": 0.863, "300 K": 0.945, "400 K": 1.06, "500 K": 1.13, "600 K": 1.17}}, "dielectric_response": {"method": "Perturbation theory in r²SCAN+rVV10 by our DFT code, on a shifted 2×2×2 mesh, with the ions' part from the harmonic modes at Γ. One soft mode can dominate that part in a cell.", "known_error": "These weren't themselves checked against measurements. In 356 oxide cells both constants were a median 2% above those of a method in VASP, whose static constant erred by about 25% against measured oxides. That one was 1.6 to 1.8 times too high for five of nine films with much La or Zr, and only 0.4 to 0.6 of the four highest measured constants, those of Nb₂O₅, SrTa₂O₆, LaLuO₃ and a bismuth borate.", "electronic_dielectric_constant": 2.98, "static_dielectric_constant": 6.63, "mean_born_charges_e": {"Ca": 2.4, "N": -2.13, "O": -1.86, "Si": 3.14}}, "run_times": ["r²SCAN+rVV10 relaxation, perturbation theory with a field and Allen–Feldman sums in our DFT code (99 atoms): 373 s on 16 vCPUs (AMD EPYC)."]}